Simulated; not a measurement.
{"material": "amorphous Tm₀.₇Al₀.₃O₀.₉₁N₀.₃₉ on Si", "family": "amorphous insulators on silicon, germanium and other cubic channels", "design": {"channel": "Si", "host": "Tm", "guest": "Al", "share": 0.3, "nitrogen": 0.3}, "what": "one cell of amorphous Tm₀.₇Al₀.₃O₀.₉₁N₀.₃₉", "formula": "Al14Tm32N18O42", "method": "Quenched from the melt with the learned potential PET-MAD, which also gave the vibrations, and relaxed with its cell in r²SCAN (our DFT code). The gap with vibrations is from one snapshot, so its difference from the gap at rest is noisy. A gap is at Γ. It passes over one filled level for every 20 anions, and up to as many empty ones that are spread over fewer than ten atoms. The optical permittivity is from r²SCAN in VASP.", "check_against_measurements": {"summary": "This method failed its check, against internal photoemission from one group on 12 channels and photoemission from seven groups on silicon. Between channels, a change in the insulator's conduction edge over the channel's valence edge was 0.68 eV off (root mean square), where 0.5 was allowed and predicting no change gives 0.70. A change of insulator was 0.69 eV off for electrons, against 0.64, and 0.87 for holes, against 0.92. Without silica, both were about twice as far off as predicting no change. Against internal photoemission, the conduction edges of insulators other than silica lay 0.5 eV too low on silicon, on average, and 0.5 eV too high on germanium. Barriers for holes were 0.7 eV too high on average, and Al₂O₃'s and HfO₂'s on silicon 0.9 to 2.3 eV too high. Nine of the alloy channels weren't compared, SiGe among them. The channel's gap, which the barrier for electrons subtracts, is unchecked, as are the density, the permittivity and the bonds.", "properties": {}}, "known_limit": "Where our DFT code holds a lanthanide's 4f shell in the core, it uses pslibrary's PAW files with an added f projector. That projector was set by agreement with VASP, so a repeat in VASP isn't wholly independent.", "caveats": ["The learned potential treated Tm as Lu. DFT has Tm with its 4f shell in the core, so the edges leave out any 4f levels.", "By our own rule, a cell is partly crystallised if its cations' strongest Bragg peak is over half a perfect crystal's. Glassy ones have 0.15 to 0.4 of it, and some lie between.", "The hybrid's gaps of these glasses can miss those of real films by about 2 eV either way. Silica's is 9.9 eV against a measured 8.9 (Afanas'ev and Stesmans, 2000)."], "quench_ps": 13.8, "partly_crystallised": false, "density_g_cm3": 7.916, "optical_permittivity_zz": 4.261, "gap_ev": {"r2scan": 3.002, "hse06": 3.779, "dielectric_dependent_pbe0": 4.38, "dielectric_dependent_pbe0_with_vibrations": 4.192}, "cations": {"Al": {"anions_around": 4.0, "median_bond_angstrom": 1.822}, "Tm": {"anions_around": 6.25, "median_bond_angstrom": 2.278}}, "largest_force_left_ev_angstrom": 0.016, "structure_from_learned_potential": {"lattice_angstrom": [[11.187, 0.0, 0.0], [0.0, 11.187, 0.0], [0.0, 0.0, 11.187]], "sites_fractional": [["O", 0.4066, 0.2131, 0.694], ["Tm", 0.943, 0.1403, 0.3867], ["O", 0.5791, 0.2364, 0.1962], ["Tm", 0.0257, 0.2455, 0.7696], ["O", 0.7536, 0.3285, 0.3297], ["O", 0.9535, 0.3164, 0.4576], ["Al", 0.0127, 0.6696, 0.8291], ["Tm", 0.5221, 0.5311, 0.8145], ["Tm", 0.7798, 0.9, 0.4443], ["Al", 0.4288, 0.2363, 0.8525], ["Al", 0.7844, 0.4962, 0.0056], ["Al", 0.665, 0.1992, 0.3306], ["Tm", 0.4066, 0.2134, 0.2973], ["N", 0.455, 0.7553, 0.2126], ["O", 0.0978, 0.4516, 0.2116], ["O", 0.7563, 0.0749, 0.3485], ["Tm", 0.7762, 0.7626, 0.9045], ["N", 0.1541, 0.3632, 0.6742], ["O", 0.4583, 0.0237, 0.3377], ["Tm", 0.5668, 0.9137, 0.2041], ["O", 0.3762, 0.5803, 0.448], ["O", 0.6615, 0.6654, 0.7793], ["Tm", 0.6151, 0.4341, 0.2225], ["Al", 0.7935, 0.6848, 0.2015], ["O", 0.216, 0.4617, 0.0052], ["O", 0.9158, 0.759, 0.4956], ["N", 0.4481, 0.8961, 0.7867], ["Tm", 0.3061, 0.0206, 0.7447], ["O", 0.1273, 0.1013, 0.6743], ["Tm", 0.0336, 0.4758, 0.5595], ["Tm", 0.2136, 0.503, 0.8002], ["Tm", 0.4777, 0.423, 0.514], ["O", 0.127, 0.8513, 0.56], ["Tm", 0.1266, 0.0274, 0.2227], ["O", 0.3093, 0.3367, 0.4134], ["O", 0.6782, 0.7249, 0.5074], ["N", 0.9381, 0.8161, 0.7807], ["O", 0.8326, 0.3736, 0.0939], ["Al", 0.5522, 0.6915, 0.0785], ["Tm", 0.0394, 0.7474, 0.331], ["Tm", 0.2644, 0.6887, 0.5669], ["N", 0.0065, 0.2087, 0.2137], ["Tm", 0.576, 0.8079, 0.6655], ["Tm", 0.3318, 0.7543, 0.8712], ["O", 0.5923, 0.5117, 0.3881], ["Tm", 0.8188, 0.0129, 0.7082], ["O", 0.9272, 0.0141, 0.5485], ["Al", 0.3587, 0.9385, 0.429], ["N", 0.3597, 0.6138, 0.7241], ["N", 0.4453, 0.6167, 0.9799], ["Al", 0.3285, 0.0528, 0.0496], ["N", 0.8423, 0.5204, 0.5581], ["O", 0.9727, 0.9383, 0.3117], ["Tm", 0.7655, 0.3473, 0.5342], ["N", 0.8966, 0.5818, 0.9142], ["O", 0.995, 0.0092, 0.063], ["O", 0.343, 0.0443, 0.547], ["N", 0.636, 0.8302, 0.0326], ["N", 0.2456, 0.9153, 0.0813], ["N", 0.0773, 0.624, 0.6832], ["Al", 0.601, 0.1572, 0.0618], ["N", 0.5746, 0.1809, 0.9044], ["N", 0.6878, 0.5852, 0.1156], ["O", 0.2015, 0.8922, 0.8131], ["O", 0.6907, 0.4387, 0.891], ["O", 0.4206, 0.812, 0.5055], ["Tm", 0.2557, 0.5154, 0.3108], ["Tm", 0.0663, 0.599, 0.0715], ["Tm", 0.7175, 0.2669, 0.8048], ["Tm", 0.5263, 0.693, 0.3879], ["N", 0.1454, 0.6843, 0.9248], ["O", 0.4069, 0.4241, 0.1762], ["Al", 0.0065, 0.7696, 0.632], ["Tm", 0.2372, 0.2278, 0.5613], ["O", 0.4841, 0.0456, 0.0816], ["Al", 0.2952, 0.8025, 0.195], ["O", 0.3209, 0.1307, 0.9111], ["Al", 0.8071, 0.6398, 0.465], ["O", 0.735, 0.0792, 0.0895], ["O", 0.1298, 0.0988, 0.4321], ["O", 0.867, 0.5985, 0.3179], ["Al", 0.3725, 0.4787, 0.0275], ["Tm", 0.0874, 0.8775, 0.954], ["O", 0.6539, 0.9589, 0.5723], ["Tm", 0.7959, 0.5283, 0.742], ["O", 0.243, 0.8835, 0.33], ["N", 0.7204, 0.8152, 0.28], ["Tm", 0.5701, 0.9681, 0.9092], ["O", 0.714, 0.1765, 0.6397], ["O", 0.0534, 0.265, 0.9522], ["O", 0.8747, 0.351, 0.7164], ["O", 0.862, 0.1403, 0.8451], ["Tm", 0.9041, 0.182, 0.0419], ["O", 0.1303, 0.5969, 0.4357], ["O", 0.6146, 0.4205, 0.6593], ["O", 0.2721, 0.1573, 0.1611], ["Tm", 0.9267, 0.3901, 0.2693], ["Tm", 0.1549, 0.3026, 0.101], ["Al", 0.0873, 0.0038, 0.5541], ["N", 0.5504, 0.25, 0.438], ["N", 0.9342, 0.7489, 0.1303], ["O", 0.4048, 0.387, 0.8933], ["Tm", 0.5396, 0.1147, 0.5753], ["O", 0.7007, 0.9032, 0.7964], ["O", 0.1916, 0.6791, 0.2086], ["Tm", 0.8495, 0.9268, 0.1621]]}, "structure_after_r2scan": {"lattice_angstrom": [[11.015, 0.223, -0.084], [0.223, 11.331, 0.083], [-0.084, 0.083, 11.279]], "sites_fractional": [["O", 0.4026, 0.2101, 0.6913], ["Tm", 0.9369, 0.1453, 0.3865], ["O", 0.5831, 0.2363, 0.1942], ["Tm", 0.0274, 0.2457, 0.7722], ["O", 0.7676, 0.3085, 0.3376], ["O", 0.9715, 0.3157, 0.4614], ["Al", 0.0126, 0.6751, 0.8318], ["Tm", 0.5247, 0.5296, 0.8117], ["Tm", 0.781, 0.9, 0.4455], ["Al", 0.4222, 0.2381, 0.8478], ["Al", 0.7867, 0.4991, 0.0067], ["Al", 0.6656, 0.1941, 0.3304], ["Tm", 0.4067, 0.2149, 0.2922], ["N", 0.4535, 0.7454, 0.2138], ["O", 0.1001, 0.4551, 0.2122], ["O", 0.7558, 0.0656, 0.3384], ["Tm", 0.7703, 0.7621, 0.9115], ["N", 0.1586, 0.3612, 0.6777], ["O", 0.4476, 0.0218, 0.3333], ["Tm", 0.5561, 0.907, 0.201], ["O", 0.3831, 0.5783, 0.4457], ["O", 0.6614, 0.6651, 0.78], ["Tm", 0.6267, 0.4297, 0.2168], ["Al", 0.7935, 0.6898, 0.1991], ["O", 0.2138, 0.4633, 0.004], ["O", 0.9215, 0.7568, 0.4947], ["N", 0.4438, 0.8937, 0.7812], ["Tm", 0.299, 0.023, 0.744], ["O", 0.1195, 0.1031, 0.6668], ["Tm", 0.0416, 0.4786, 0.5571], ["Tm", 0.216, 0.5015, 0.8007], ["Tm", 0.4793, 0.4166, 0.5093], ["O", 0.1308, 0.8506, 0.5708], ["Tm", 0.127, 0.0304, 0.2281], ["O", 0.306, 0.3376, 0.4088], ["O", 0.6827, 0.7244, 0.5081], ["N", 0.9328, 0.8178, 0.7774], ["O", 0.8226, 0.379, 0.1071], ["Al", 0.5462, 0.6883, 0.078], ["Tm", 0.0404, 0.7487, 0.3291], ["Tm", 0.2724, 0.6908, 0.561], ["N", 0.0081, 0.2133, 0.2159], ["Tm", 0.5786, 0.8091, 0.6645], ["Tm", 0.3299, 0.7551, 0.8688], ["O", 0.6022, 0.4994, 0.3856], ["Tm", 0.824, 0.0076, 0.7149], ["O", 0.9232, 0.0102, 0.5462], ["Al", 0.357, 0.9383, 0.4305], ["N", 0.3584, 0.6168, 0.7229], ["N", 0.4447, 0.6102, 0.9787], ["Al", 0.3248, 0.0555, 0.0503], ["N", 0.844, 0.5173, 0.5538], ["O", 0.9747, 0.9364, 0.3134], ["Tm", 0.7683, 0.3487, 0.5353], ["N", 0.9015, 0.5832, 0.919], ["O", 0.9942, 0.0144, 0.0735], ["O", 0.3415, 0.0425, 0.5468], ["N", 0.617, 0.8279, 0.0279], ["N", 0.2488, 0.919, 0.0882], ["N", 0.0699, 0.6208, 0.6882], ["Al", 0.5984, 0.1578, 0.0598], ["N", 0.572, 0.1861, 0.9036], ["N", 0.6903, 0.59, 0.1144], ["O", 0.1957, 0.9051, 0.8274], ["O", 0.7002, 0.4405, 0.8891], ["O", 0.4263, 0.8092, 0.5033], ["Tm", 0.2608, 0.5174, 0.3077], ["Tm", 0.0643, 0.6017, 0.0701], ["Tm", 0.7145, 0.2688, 0.7997], ["Tm", 0.5342, 0.6855, 0.3878], ["N", 0.1457, 0.69, 0.9275], ["O", 0.4077, 0.4204, 0.1745], ["Al", 0.0071, 0.7696, 0.6338], ["Tm", 0.2287, 0.2269, 0.5534], ["O", 0.4831, 0.052, 0.0831], ["Al", 0.2935, 0.8009, 0.1991], ["O", 0.3198, 0.1304, 0.9088], ["Al", 0.8145, 0.6412, 0.4633], ["O", 0.7373, 0.0808, 0.0812], ["O", 0.127, 0.0915, 0.429], ["O", 0.8746, 0.6036, 0.3164], ["Al", 0.3725, 0.4758, 0.0253], ["Tm", 0.0839, 0.8793, 0.9658], ["O", 0.6576, 0.9575, 0.5761], ["Tm", 0.8071, 0.5312, 0.7416], ["O", 0.2411, 0.876, 0.3354], ["N", 0.7184, 0.8141, 0.2811], ["Tm", 0.5601, 0.9714, 0.9074], ["O", 0.7147, 0.1752, 0.6392], ["O", 0.0478, 0.2704, 0.955], ["O", 0.8735, 0.3502, 0.7153], ["O", 0.8667, 0.1405, 0.8447], ["Tm", 0.9021, 0.1855, 0.0446], ["O", 0.1373, 0.5993, 0.4366], ["O", 0.6122, 0.4165, 0.6589], ["O", 0.2693, 0.1586, 0.1591], ["Tm", 0.9328, 0.3926, 0.2762], ["Tm", 0.1535, 0.3069, 0.101], ["Al", 0.0849, 0.0012, 0.5522], ["N", 0.5501, 0.2444, 0.4352], ["N", 0.9274, 0.7567, 0.1225], ["O", 0.3998, 0.3892, 0.8862], ["Tm", 0.5397, 0.1135, 0.577], ["O", 0.6981, 0.9072, 0.8022], ["O", 0.1893, 0.6819, 0.2081], ["Tm", 0.8449, 0.9347, 0.169]]}, "run_times": ["r²SCAN and HSE06 on the channel's crystal in our DFT code (8 atoms): 26 s on 16 vCPUs (Intel Xeon).", "melt, quench and vibrations of the glass with PET-MAD, 6 runs (106 atoms): 1,789 to 2,173 s each on 4 vCPUs (AMD EPYC).", "r²SCAN relaxation of the glass in our DFT code, 6 runs (106 atoms): 152 to 330 s each on 16 vCPUs (AMD EPYC, Intel Xeon).", "levels of the glass in our DFT code, once with HSE06 and twice with dielectric-dependent PBE0, 6 runs (106 atoms): 190 to 588 s each on 16 vCPUs (AMD EPYC, Intel Xeon).", "melt and quench of the insulator on the channel with PET-MAD, 10 runs (224 atoms): 635 to 2,392 s each on 16 vCPUs (AMD EPYC, Intel Xeon).", "r²SCAN relaxation of the stack in our DFT code, 10 runs (224 atoms): 173 to 443 s each on 16 vCPUs (AMD EPYC, Intel Xeon)."]}